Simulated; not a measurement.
{"formula": "C4H6CuN8", "space_group": "P2_1/c", "property": "band gap and magnetic moments under pressure", "method": {"name": "r²SCAN+rVV10, from cells of slightly less and more volume with the shape and atoms relaxed, at 0 K", "program": "dft", "known_error": "In our tests of r²SCAN on nine mostly stiff crystals without moments, the gap's dE/d ln V was on average 1.0 eV from the measured one and its dE/dP 7 meV per GPa, though a soft crystal's error per GPa can be many times that, and those tests say nothing of a magnet's slopes."}, "notes": ["Its molecules, chains or layers are only weakly bound to one another, so the modulus, and any slope per GPa, is rough.", "The remaining notes are on the crystal's structure and ground state.", "Without a U, the gap in r²SCAN+rVV10 of a compound with moments on an open d shell can be several times too narrow.", "r²SCAN+rVV10 can choose the wrong magnetic order, or give one to a crystal that really has none."], "caution": "The crystal's structure or ground state is in some doubt; see the notes after the results.", "structure": {"cell": {"a": 6.709, "b": 9.668, "c": 6.736, "beta": 110.38}, "sites": [["Cu", "2a", 0, 0, 0], ["C", "4e", 0.1375, 0.2133, 0.4071], ["C", "4e", 0.2612, 0.505, 0.0179], ["N", "4e", 0.1141, 0.1667, 0.9052], ["N", "4e", 0.1482, 0.0826, 0.3792], ["N", "4e", 0.2788, 0.5922, 0.5501], ["N", "4e", 0.3565, 0.5941, 0.1282], ["H", "4e", 0.2956, 0.6905, 0.6088], ["H", "4e", 0.3075, 0.5959, 0.4107], ["H", "4e", 0.3938, 0.5317, 0.6522]], "relaxed_in": "r²SCAN+rVV10", "starting_structure": "a measured one from the Crystallography Open Database"}, "values": {"gap_slope_with_pressure_meV_per_GPa": -103, "gap_slope_with_log_volume_eV": 1.39, "least_direct_gap_slope_with_log_volume_eV": 1.79, "log_moment_slope_with_log_volume": 0.09, "hydrostatic_bulk_modulus_GPa": 13.5}, "ground_state": {"method": "r²SCAN+rVV10", "program": "dft", "energy_above_hull_meV_per_atom": 222, "band_gap_eV": 1.78, "magnetic_order": "ferromagnetic", "kind_of_order_is_decided_in_this_method": false}, "notes_on_the_results": {"notes": ["With 2% less and more volume (steps of 0.02 in ln V), and the shape and atoms relaxed, in the same magnetic order, the pressure changes by +0.29 and −0.25 GPa, which is a bulk modulus of 13.5 GPa. Each 1% of volume changes a by 0.68%, b by 0.02% and c by 0.41%, and the angles too.", "The r²SCAN+rVV10 gap changes by −28 meV when squeezed and by +27 meV when stretched, so dE/d ln V is 1.39 eV and dE/dP is −102.8 meV per GPa.", "The least direct gap changes by −37 meV when squeezed and by +34 meV when stretched, so its dE/d ln V is 1.79 eV and its dE/dP is −132.2 meV per GPa.", "The integral of the spin density's size, which is 0.06 μB per atom, changes by −0.18% when squeezed and by +0.18% when stretched, so d ln m/d ln V is 0.09. The net moment doesn't change.", "The remaining notes are on the crystal's structure and ground state.", "Its volume ends 10% smaller and its cell's c ends 7% shorter than in the measured structure from which it began. The calculation leaves out thermal and zero-point expansion.", "The magnetic order is undecided, since the lowest states are too close to rank with confidence.", "The gap depends on the order: in r²SCAN+rVV10 and on the same k-points, another state, with opposed spins and no net moment, has a gap that is 0.08 eV wider."]}, "run_times": {"this_property": ["r²SCAN+rVV10 relaxation in a fixed cell, 7 runs (38 atoms, 96 k-points, spin-polarised): from 21 s (1 step) to 94 s (6 steps) on 16 vCPUs, summing to 6.0 min.", "r²SCAN+rVV10 single point with band energies, 3 runs (38 atoms, 96 k-points, bands at 34 k-points, spin-polarised): 19 to 30 s each on 16 vCPUs (AMD EPYC), summing to 73 s.", "Together these used 1.9 vCPU-hours."]}}